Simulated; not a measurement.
{"property": "the equilibrium shape of a monolayer island, and the repulsion between steps, from series of vicinal faces", "crystal": "MoSi₂, in the C11b structure", "terrace": "(110)", "series": ["Steps on MoSi₂(110), by the step's direction"], "method": "Plane-wave PAW DFT in VASP 6.6.1, in r²SCAN+rVV10, PBEsol, RPBE and LDA, with the datasets Si and Mo_pv (made for PBE), a cutoff of 400 eV and 0.3 eV of first-order Methfessel–Paxton smearing, from which the energies are extrapolated to none. In rVV10, b is 11.95. PBEsol relaxed the atoms, keeping their symmetry, until no force passed 0.010 eV/Å, with rough real-space projectors and 10 to 28 k-points in the whole zone. Each method's energy is a single point on that structure, stretched to the method's own bulk lattice, on 47 to 136 k-points in PBEsol and as dense a mesh in the others. Each slab's energy includes a small correction for the truncation of its Ewald sum. The runs have no spin. There is no spin–orbit, zero-point or thermal term. No reconstruction was tried, though some real faces and edges have one. The slabs are about 18 Å thick.", "definitions": "A step's energy is that of a vicinal face, which is a regular staircase of steps one layer high, less that of its terraces, from flat slabs, for each length of step. Where an edge can end in several ways the lowest of those compared counts, with the chemical potentials midway between the pure elements' limits. Elastic and dipolar forces between steps add a strength over the squared width to the lone step's energy. The fit takes that form. Its ± adds in quadrature its standard error, from few points, and its change when the terraces' energy comes from the two flat slabs of the nearest thicknesses in place of a line through all. It leaves out other errors that the points share. These terraces are narrow, and electronic interactions, which can have either sign, may outweigh that term, so a strength isn't resolved if it's within about three errors of zero, or if the energies change little more with the width than in the numerical checks. The ratios and the shape use each step's widest terraces, and not the fit. The shape is Wulff's construction for a large island one layer high at 0 K, from these directions alone. At real temperatures kinks round its corners.", "known_errors": "This method missed our check against eight ratios of step energies from measured island shapes, which are at finite temperature. r²SCAN+rVV10's median error was 14% (PBEsol 12%, LDA 10%, RPBE 21%), against our mark of 5%, and 15% for guessing that all steps are alike. It was within 7% on Cu(111), Cu(100), Al(111) and Pb(111), and 22% high on Pt(111). Those figures are for Al's first slabs, which were 18 Å thick. At 24 Å, with a denser k-mesh and wider smearing, r²SCAN+rVV10's ratio for Al(111) goes from 3% low to 7% low, which puts the wrong step lowest. In PBEsol tests, steps' energies on Cu(111), Cu(100), Ru(0001), Mo(110) and Ir(111) stayed within ±1.5% in slabs 16 to 24 Å thick. Al's were up to 17% higher at 18 Å than at 24 Å with a denser k-mesh and wider smearing. From 24 to 36 Å, four of Al's then stayed within ±3%. One on Ir(110) varied by ±9% from 18 to 30 Å, one on Pb(100) by ±10% from 18 to 24 Å, and one on Pb(111) by ±13% from 18 to 36 Å. On wide terraces of Cu and Ag, a k-mesh 1.7 times as dense each way moved them by 1 to 3%. So a ratio within about 5% of one isn't resolved.", "steps": {"the step along [1-11]": {"vicinal_faces": ["(2 1 -1)", "(3 2 -1)", "(4 3 -1)"], "terraces'_widths_in_PBEsol_ang": [5.9, 9.8, 13.7], "energies_meV_per_ang": {"r²SCAN+rVV10": [115.0, 110.9, 112.0], "PBEsol": [124.4, 121.8, 123.5], "RPBE": [88.8, 85.9, 87.2], "LDA": [126.5, 123.4, 125.5]}, "each_one's_largest_change_in_PBEsol_on_a_thinner_slab_or_a_coarser_k_mesh_meV_per_ang": [1.5, 0.2, 0.9], "fitted_lone_step's_energy_meV_per_ang": {"r²SCAN+rVV10": "110.3 ± 3.3", "PBEsol": "122.3 ± 2.7", "RPBE": "86.0 ± 2.2", "LDA": "124.0 ± 3.0"}, "fitted_strength_of_repulsion_meV_ang": {"r²SCAN+rVV10": "156 ± 98", "PBEsol": "64 ± 96", "RPBE": "91 ± 81", "LDA": "75 ± 113"}, "sides_that_symmetry_makes_alike": 4, "share_of_the_island's_outline_percent": {"r²SCAN+rVV10": 44, "PBEsol": 26, "RPBE": 38, "LDA": 25}}, "the step along [001]": {"vicinal_faces": ["(310)", "(210)", "(530)", "(320)"], "terraces'_widths_in_PBEsol_ang": [4.5, 6.8, 9.0, 11.3], "energies_meV_per_ang": {"r²SCAN+rVV10": [185.9, 171.2, 163.3, 156.7], "PBEsol": [189.0, 172.3, 165.9, 161.1], "RPBE": [151.7, 137.1, 130.6, 125.2], "LDA": [193.4, 176.1, 169.9, 165.7]}, "each_one's_largest_change_in_PBEsol_on_a_thinner_slab_or_a_coarser_k_mesh_meV_per_ang": [1.9, 4.7, 3.1, 4.1], "fitted_lone_step's_energy_meV_per_ang": {"r²SCAN+rVV10": "154.1 ± 3.3", "PBEsol": "157.1 ± 2.0", "RPBE": "122.2 ± 2.1", "LDA": "161.2 ± 1.9"}, "fitted_strength_of_repulsion_meV_ang": {"r²SCAN+rVV10": "671 ± 92", "PBEsol": "656 ± 42", "RPBE": "627 ± 61", "LDA": "655 ± 33"}, "sides_that_symmetry_makes_alike": 2, "share_of_the_island's_outline_percent": {"r²SCAN+rVV10": 0, "PBEsol": 0, "RPBE": 0, "LDA": 0}}, "the step along [1-10]": {"vicinal_faces": ["(1 1 -1)", "(3 3 -2)", "(2 2 -1)"], "terraces'_widths_in_PBEsol_ang": [7.8, 11.7, 15.6], "energies_meV_per_ang": {"r²SCAN+rVV10": [52.9, 60.2, 63.5], "PBEsol": [28.5, 35.4, 37.4], "RPBE": [32.0, 38.7, 40.5], "LDA": [27.4, 34.7, 36.5]}, "each_one's_largest_change_in_PBEsol_on_a_thinner_slab_or_a_coarser_k_mesh_meV_per_ang": [3.5, 2.7, 3.0], "fitted_lone_step's_energy_meV_per_ang": {"r²SCAN+rVV10": "66.7 ± 3.5", "PBEsol": "40.5 ± 2.6", "RPBE": "43.6 ± 2.2", "LDA": "39.9 ± 2.7"}, "fitted_strength_of_repulsion_meV_ang": {"r²SCAN+rVV10": "-847 ± 132", "PBEsol": "-732 ± 95", "RPBE": "-719 ± 82", "LDA": "-750 ± 106"}, "sides_that_symmetry_makes_alike": 2, "share_of_the_island's_outline_percent": {"r²SCAN+rVV10": 56, "PBEsol": 74, "RPBE": 62, "LDA": 75}}, "the step along [3-31]": {"vicinal_faces": ["(2 1 -3)", "(3 2 -3)", "(4 3 -3)", "(5 4 -3)"], "terraces'_widths_in_PBEsol_ang": [3.4, 5.6, 7.9, 10.2], "energies_meV_per_ang": {"r²SCAN+rVV10": [172.7, 153.6, 138.8, 142.4], "PBEsol": [172.5, 156.0, 143.3, 146.9], "RPBE": [137.2, 119.8, 106.9, 109.9], "LDA": [176.9, 159.5, 147.2, 151.2]}, "each_one's_largest_change_in_PBEsol_on_a_thinner_slab_or_a_coarser_k_mesh_meV_per_ang": [2.0, 3.0, 2.3, 2.2], "fitted_lone_step's_energy_meV_per_ang": {"r²SCAN+rVV10": "136.7 ± 3.9", "PBEsol": "141.7 ± 3.3", "RPBE": "104.8 ± 3.1", "LDA": "145.6 ± 3.3"}, "fitted_strength_of_repulsion_meV_ang": {"r²SCAN+rVV10": "420 ± 73", "PBEsol": "359 ± 64", "RPBE": "385 ± 64", "LDA": "360 ± 62"}, "sides_that_symmetry_makes_alike": 4, "share_of_the_island's_outline_percent": {"r²SCAN+rVV10": 0, "PBEsol": 0, "RPBE": 0, "LDA": 0}}}, "lowest_step": {"r²SCAN+rVV10": "the step along [1-10]", "PBEsol": "the step along [1-10]", "RPBE": "the step along [1-10]", "LDA": "the step along [1-10]"}, "ratios_of_energies_to_that_of_the step along [1-10]": {"the step along [1-11]": {"r²SCAN+rVV10": 1.76, "PBEsol": 3.31, "RPBE": 2.15, "LDA": 3.44}, "the step along [001]": {"r²SCAN+rVV10": 2.47, "PBEsol": 4.31, "RPBE": 3.09, "LDA": 4.54}, "the step along [3-31]": {"r²SCAN+rVV10": 2.24, "PBEsol": 3.93, "RPBE": 2.71, "LDA": 4.14}}, "island's_greatest_width_divided_by_its_least": {"r²SCAN+rVV10": 2.04, "PBEsol": 3.82, "RPBE": 2.48, "LDA": 3.97}, "bulk_lattices_ang": {"r²SCAN+rVV10": {"a": 3.199, "c": 7.813}, "PBEsol": {"a": 3.191, "c": 7.822}, "RPBE": {"a": 3.229, "c": 7.898}, "LDA": {"a": 3.18, "c": 7.794}}, "doubts": ["Some of these results are doubtful; see the notes after them."], "notes_on_the_results": {"doubts": ["Of the (1 1 -1) face: A numerical check moves PBEsol's 128 meV by 16 meV, so the values may be off by about as much."]}, "run_times": ["r²SCAN+rVV10 fit of a bulk lattice, in VASP, 3 runs (1 to 3 atoms): 108 to 1,175 s each on 16 vCPUs (AMD EPYC, Intel Xeon).", "PBEsol fit of a bulk lattice, in VASP, 3 runs (1 to 3 atoms): 34 to 464 s each on 16 vCPUs (AMD EPYC).", "RPBE fit of a bulk lattice, in VASP, 3 runs (1 to 3 atoms): 27 to 415 s each on 16 vCPUs (AMD EPYC, Intel Xeon).", "LDA fit of a bulk lattice, in VASP, 3 runs (1 to 3 atoms): 26 to 745 s each on 16 vCPUs (AMD EPYC, Intel Xeon).", "PBEsol relaxation of a slab, in VASP, 50 runs (33 to 120 atoms): 154 to 4,768 s each on 32 vCPUs (AMD EPYC, Intel Xeon).", "r²SCAN+rVV10 single point of a slab, in VASP, 54 runs (33 to 120 atoms): 136 to 10,213 s each on 32 vCPUs (AMD EPYC, Intel Xeon).", "PBEsol relaxation of a slab, in VASP, 11 runs (12 to 30 atoms): 307 to 1,913 s each on 16 vCPUs (AMD EPYC, Intel Xeon).", "r²SCAN+rVV10 single point of a slab, in VASP, 11 runs (12 to 30 atoms): 317 to 4,265 s each on 16 vCPUs (AMD EPYC, Intel Xeon).", "PBEsol single point of a slab, in VASP, 76 runs (33 to 120 atoms): 349 to 18,743 s each on 32 vCPUs (AMD EPYC, Intel Xeon).", "PBEsol single point of a slab, in VASP, 11 runs (12 to 30 atoms): 276 to 1,912 s each on 16 vCPUs (AMD EPYC).", "RPBE single point of a slab, in VASP, 28 runs (33 to 120 atoms): 646 to 6,324 s each on 32 vCPUs (AMD EPYC, Intel Xeon).", "RPBE single point of a slab, in VASP, 7 runs (12 to 30 atoms): 281 to 1,930 s each on 16 vCPUs (AMD EPYC).", "LDA single point of a slab, in VASP, 28 runs (33 to 120 atoms): 523 to 5,504 s each on 32 vCPUs (AMD EPYC, Intel Xeon).", "LDA single point of a slab, in VASP, 7 runs (12 to 30 atoms): 268 to 1,947 s each on 16 vCPUs (AMD EPYC)."]}